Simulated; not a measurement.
{"formula": "Na2HPO4", "space_group": "P2_1", "property": "relaxed structure and formation energy", "method": {"name": "r²SCAN", "program": "dft", "known_error": "On oxides and halides in our tests, it missed measured formation enthalpies by 0.07 eV per atom and volumes by 1% on average. Its competing phases and elements may have used any of our builds. Put on one zero, their energies agreed within 0.13 meV per atom in nine of ten, but about one magnetic run in fifty ended in another state."}, "notes": ["A learned potential took the relaxation's first steps, and DFT finished it. No distortion of lower symmetry was looked for, except any that an order of spins or orbitals brings, so the crystal may be unstable against one.", "The hull is built from a list of measured and predicted phases of these elements, in the same method. Most of those were relaxed by a learned potential and then loosely by DFT, which in a few left the potential's cell as it was.", "A label such as Na1 counts that element's sites, in the structure's order.", "The formation energy is relative to bcc Na, H₂ molecules, black P (measured enthalpies usually start from red P or else from white P, which lies higher) and O₂ molecules.", "The relaxed crystal is itself among the listed phases, one from the Materials Project.", "The gap in r²SCAN is typically 20 to 30% too narrow, by our tests."], "structure": {"cell": {"a": 5.407, "b": 6.828, "c": 5.448, "beta": 116.16}, "sites": [["Na", "2a", 0.0026, 0, 0.4919], ["Na", "2a", 0.3893, 0.2496, 0.2799], ["H", "2a", 0.0383, 0.5204, 0.0364], ["P", "2a", 0.3381, 0.7616, 0.1175], ["O", "2a", 0.2141, 0.9379, 0.2012], ["O", "2a", 0.214, 0.5689, 0.1985], ["O", "2a", 0.2378, 0.7542, 0.8096], ["O", "2a", 0.3531, 0.2506, 0.7106]], "relaxed_in": "r²SCAN", "before_relaxation": {"source": "a calculated one from the Alexandria database", "space_group": "P2_1", "cell": {"a": 5.545, "b": 6.898, "c": 5.557, "beta": 116.56}, "sites": [["Na", "2a", 0.0026, 0, 0.4914], ["Na", "2a", 0.3927, 0.2502, 0.2786], ["H", "2a", 0.0337, 0.5195, 0.0313], ["P", "2a", 0.3347, 0.7618, 0.1173], ["O", "2a", 0.2077, 0.9389, 0.1933], ["O", "2a", 0.2103, 0.5701, 0.1942], ["O", "2a", 0.2432, 0.7543, 0.8129], ["O", "2a", 0.3615, 0.2527, 0.7034]]}}, "values": {"formation_energy_eV_per_atom": -2.173, "energy_above_hull_meV_per_atom": 0, "cohesive_energy_eV_per_atom": 4.58, "band_gap_eV": 5.65, "gap_is_direct": false, "least_direct_gap_eV": 5.7, "density_g_per_cm3": 2.61, "volume_Å3_per_atom": 11.28, "magnetic_order": "none", "dimensions_of_bonding": 3, "is_polar": true, "nearest_neighbours_Å": {"H–O": 1.03, "P–O": 1.51, "Na–O": 2.27}, "neighbours": {"Na1": "6 O at 2.34 to 2.49 Å [NaO₆ octahedron, angles 84 to 97°]", "Na2": "7 O (4 at 2.27 to 2.44 and 3 at 2.97 to 3.02 Å) [1 more O at 3.21 Å]", "H": "1 O at 1.03 Å, facing 1 O at 1.52 Å (O–H···O 177°)", "P": "4 O at 1.51 to 1.62 Å", "O1": "1 H at 1.52 Å (bonded to another atom), 1 P at 1.54 Å and 3 Na (1 at 2.29, 1 at 2.36 and 1 at 2.98 Å)", "O2": "1 H at 1.03 Å, 1 P at 1.62 Å and 3 Na (1 at 2.34, 1 at 2.49 and 1 at 2.97 Å)", "O3": "1 P at 1.52 Å and 3 Na (1 at 2.27, 1 at 2.34 and 1 at 2.35 Å)", "O4": "1 P at 1.51 Å and 4 Na (3 at 2.44 and 1 at 3.02 Å)"}, "shortest_distances_of_other_pairs_Å": {"Na–P": 2.95, "Na–Na": 3.28}, "lowest_mixture_of_other_formulas": [{"formula": "Na4P2O7", "space_group": "P2_12_12_1", "share_of_atoms": 0.542, "formation_energy_eV_per_atom": -2.422, "structure_is_from": "the Materials Project"}, {"formula": "Na2HPO4·H2O", "space_group": "P-1", "share_of_atoms": 0.458, "formation_energy_eV_per_atom": -1.869, "structure_is_from": "the Materials Project"}], "energy_above_that_mixture_meV_per_atom": -5}, "measured": ["Measured on Na2HPO4 (nahpoite, P21/m): density 2.58 g/cm³ (X-ray density from cell).", "Measured on Na2HPO4 (P21/m): formation enthalpy -1748.1 kJ/mol (298 K).", "Measured on Na2HPO4 (P21/m): formation enthalpy -1748.1 kJ/mol, or -2.2647 eV/atom (298 K)."], "notes_on_the_results": {"notes": ["Through its 6 O, Na1 shares edges with 6 Na, and corners with 2 Na (Na–O–Na 98 to 101°) and 6 P. Through its 7 O, Na2 shares a face with 1 P, edges with 6 Na and 1 P, and corners with 4 Na and 2 P. Through its 4 O, P shares a face with 1 Na, an edge with 1 Na, and corners with 8 Na.", "Another structure of this formula, one from the Materials Project in space group P2_1/c, is level with the crystal, and has nearly the same volume.", "No moments survive from a start with parallel spins.", "The band gap is indirect, from the zone-boundary point k = (0.5, 0, −0.5) to Γ. The least direct gap lies at Γ. Here k is in the reciprocal axes of the conventional cell."]}, "run_times": {"relaxation_and_ground_state": ["The learned potential PET-MAD, first guess at the structure, which DFT may not use (16 atoms): 17 s on 4 vCPUs (AMD EPYC).", "r²SCAN single point (16 atoms, 60 k-points, spin-polarised): 34 s on 4 vCPUs (Intel Xeon).", "r²SCAN single point (16 atoms, 240 k-points): 12 s on 16 vCPUs (Intel Xeon).", "r²SCAN relaxation (16 atoms, 60 k-points, 6 steps): 11 s on 16 vCPUs (Intel Xeon).", "r²SCAN single point with band energies (16 atoms, 60 k-points, bands at 123 k-points): 6 s on 16 vCPUs (AMD EPYC).", "r²SCAN single point with band energies (16 atoms, 60 k-points, bands at 26 k-points): 19 s on 4 vCPUs (Intel Xeon).", "Together these used 12 vCPU-minutes."]}}